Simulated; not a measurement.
{"material": "amorphous Si₆₈Mg₃₂ oxynitride with 48% N", "nominal_atomic_percent": {"Mg": 13.59, "N": 27.62, "O": 29.92, "Si": 28.88}, "how_its_cells_were_made": "The learned potential PET-MAD-S 1.6 cooled 6 melts of about 101 atoms (starting temperature 3800 to 4400 K) at 83 to 97 K/ps, with its pressure corrected to DFT's, to 45% of their starting temperature, and then to 300 K in a few ps. VASP, in r²SCAN+rVV10 without spin, then relaxed each glass's atoms and volume at 0 K. Springs kept the hot anions from pairing. So fast a quench leaves more disorder than a real glass has, and the composition may really crystallise or unmix.", "cell": "Number 3 of 6. One cell's values scatter about the glass's.", "atoms_in_the_cell": {"Mg": 13, "N": 28, "O": 31, "Si": 30}, "structure": {"method": "A learned potential's quench, last relaxed in r²SCAN+rVV10 by our DFT code.", "cubic_cell_side_angstrom": 10.39, "positions_angstrom": {"Mg": [[8.09, 7.08, 0.77], [3.5, 7.24, 1.65], [9.74, 5.06, 2.93], [7.94, 2.52, 2.42], [0.59, 10.29, 3.83], [7.18, 9.84, 2.1], [2.15, 9.71, 0.93], [5.64, 4.98, 1.85], [4.47, 6.87, 4.69], [3.17, 6.86, 9.29], [1.53, 4.65, 5.54], [9.35, 2.59, 4.99], [6.59, 0.25, 7.97]], "N": [[6.4, 5.0, 5.7], [8.39, 6.8, 7.14], [9.71, 4.36, 6.11], [7.52, 8.18, 9.49], [3.51, 0.4, 3.74], [0.07, 8.3, 3.68], [2.76, 7.81, 3.9], [5.3, 1.68, 9.15], [2.16, 2.12, 5.65], [6.4, 3.15, 1.05], [2.46, 3.01, 3.19], [8.65, 6.36, 4.44], [4.9, 2.59, 4.86], [8.61, 10.09, 7.67], [3.56, 5.18, 1.88], [4.42, 8.91, 5.65], [4.49, 3.83, 7.36], [10.01, 6.23, 0.77], [0.93, 0.86, 1.92], [2.62, 8.02, 7.68], [1.23, 5.52, 3.61], [3.57, 5.0, 4.88], [8.02, 9.14, 4.88], [0.77, 6.64, 5.99], [3.05, 4.87, 9.54], [1.17, 3.72, 0.92], [0.0, 7.81, 8.76], [5.6, 0.67, 1.56]], "O": [[10.29, 8.82, 6.46], [6.28, 7.53, 5.65], [8.01, 8.1, 2.38], [10.14, 4.68, 8.94], [10.04, 2.98, 3.1], [7.55, 1.99, 4.38], [3.17, 10.39, 9.92], [6.21, 0.22, 5.9], [1.91, 9.86, 5.51], [3.75, 9.1, 1.82], [1.6, 4.1, 7.39], [8.89, 3.77, 0.54], [8.61, 0.65, 1.79], [2.66, 2.31, 8.67], [3.76, 2.68, 0.71], [5.89, 6.21, 3.37], [4.81, 7.4, 10.27], [3.49, 0.3, 7.39], [7.73, 4.4, 3.13], [6.94, 5.62, 0.47], [5.8, 6.52, 8.03], [0.96, 0.42, 7.75], [9.86, 0.71, 5.28], [5.78, 9.36, 3.49], [7.0, 3.86, 8.87], [9.71, 2.33, 7.75], [2.0, 7.64, 0.33], [6.67, 2.28, 6.93], [5.28, 9.03, 8.21], [10.35, 9.08, 0.76], [9.83, 0.88, 9.89]], "Si": [[6.21, 9.13, 5.1], [8.81, 8.01, 3.8], [8.74, 8.13, 8.29], [5.27, 2.01, 0.62], [5.82, 3.03, 8.12], [9.87, 0.8, 8.29], [5.91, 7.73, 9.17], [3.64, 1.08, 8.94], [4.81, 4.15, 5.66], [3.16, 9.3, 4.6], [10.26, 4.63, 0.17], [6.32, 1.79, 5.37], [2.75, 4.74, 3.33], [9.97, 0.3, 1.01], [1.04, 2.57, 2.27], [1.99, 0.76, 6.55], [4.61, 10.2, 2.55], [1.21, 7.15, 4.21], [0.4, 7.59, 0.07], [9.49, 6.05, 5.97], [7.33, 4.12, 0.06], [6.76, 6.39, 6.72], [3.26, 2.02, 4.37], [3.9, 8.99, 7.25], [0.97, 7.86, 7.26], [2.9, 4.13, 0.65], [10.33, 3.83, 7.59], [9.13, 9.83, 5.97], [2.98, 3.85, 8.24], [7.13, 5.49, 4.14]]}}, "density": {"method": "The volume that VASP's r²SCAN+rVV10 gave after the learned potential's quench.", "known_error": "It was 4% from the measured density (root mean square) in 45 oxide glasses and dense films.", "g_per_cm3": 3.03}, "thermal_conductivity": {"method": "Calculated by the harmonic theory of Allen and Feldman, in r²SCAN+rVV10 without spin, by our plane-wave PAW DFT code. That relaxed the cell's atoms again at its volume, to 0.003 eV/Å, and found its force constants by perturbation theory, at 500 eV and Γ. They were interpolated to 4×4×4 wavevectors, with the long-ranged forces of the Born charges. A mode's diffusivity sums its couplings to the others by the heat flux, and we gave that sum's delta function a Gaussian's standard deviation of 1.5 meV, which is four spacings of the lower half of the modes. The modes have Bose–Einstein statistics, and the structure is frozen at every temperature. Anharmonicity, the long free paths of sound waves, any electrons' heat and a film's interfaces are left out.", "known_error": "It usually reads low, and it failed its check on films. For about 55 bulk oxide glasses at room temperature, it gave a median 0.8 of the measured value, and 0.65 to 1.1 for eight in ten. About a quarter of those were measured as diffusivities, which we multiplied by our own heat capacities. For 19 oxide and nitride films the median was 0.8 too, but that range was 0.5 to 1.6, and it predicted the changes between one laboratory's films no better than assuming none. In–Zn and In–Ga–Zn oxides read 0.45 to 0.75, and no oxide of Hf or Zr could be checked. Other temperatures are nearly unchecked, and the cold values can be much lower still, as Si₃N₄'s was at 100 K.", "cautions": ["Some of these results are doubtful; see the notes after them."], "at_300_k_w_per_m_k": 1.28, "along_x_y_and_z_at_300_k_w_per_m_k": [1.38, 1.26, 1.21], "by_temperature_w_per_m_k": {"100 K": 0.504, "150 K": 0.795, "200 K": 1.01, "250 K": 1.17, "300 K": 1.28, "400 K": 1.44, "500 K": 1.53, "600 K": 1.59}, "notes_on_the_results": {"cautions": ["In this cell, halving or doubling the Gaussian changes the value at 100 K by 11%."]}}, "dielectric_response": {"method": "Perturbation theory in r²SCAN+rVV10 by our DFT code, on a shifted 2×2×2 mesh, with the ions' part from the harmonic modes at Γ. One soft mode can dominate that part in a cell.", "known_error": "These weren't themselves checked against measurements. In 356 oxide cells both constants were a median 2% above those of a method in VASP, whose static constant erred by about 25% against measured oxides. That one was 1.6 to 1.8 times too high for five of nine films with much La or Zr, and only 0.4 to 0.6 of the four highest measured constants, those of Nb₂O₅, SrTa₂O₆, LaLuO₃ and a bismuth borate.", "electronic_dielectric_constant": 3.34, "static_dielectric_constant": 8.76, "mean_born_charges_e": {"Mg": 2.11, "N": -2.28, "O": -1.93, "Si": 3.2}}, "run_times": ["r²SCAN+rVV10 relaxation, perturbation theory with a field and Allen–Feldman sums in our DFT code (102 atoms): 314 s on 16 vCPUs (AMD EPYC)."]}